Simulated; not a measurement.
{"formula": "YScPd4Zn2", "space_group": "R-3m", "property": "electric field gradients and quadrupole couplings", "method": {"name": "r²SCAN", "program": "our DFT code", "known_error": "In our tests on 74 crystals, 83 quadrupole couplings of various elements lay typically 10% from the measured ones, and within 25% four times in five, though small ones can be far off."}, "notes": ["The gradients are for atoms at rest. Vzz is the tensor's principal value of largest size. A coupling is the size of eQVzz/h, for the isotope's tabulated quadrupole moment Q (Stone, IAEA, INDC(NDS)-0833, 2021). A site's number counts its element's sites in the structure's order."], "caution": "Some of these results are doubtful; see the notes after them.", "values": {"sites": {"Y": {"Vzz_1e21_V_per_m2": -5.94, "asymmetry": 0.0}, "Sc": {"Vzz_1e21_V_per_m2": -1.35, "asymmetry": 0.0, "Vzz_axis": "along c (towards a neighbouring Pd)", "isotope": "45Sc", "quadrupole_coupling_size_MHz": 7.17, "highest_NQR_line_MHz": 1.54}, "Pd1": {"Vzz_1e21_V_per_m2": -0.5, "asymmetry": 0.0, "isotope": "105Pd", "quadrupole_coupling_size_MHz": 8.04, "highest_NQR_line_MHz": 2.41}, "Pd2": {"Vzz_1e21_V_per_m2": 6.93, "asymmetry": 0.0, "isotope": "105Pd", "quadrupole_coupling_size_MHz": 111, "highest_NQR_line_MHz": 33.2}, "Zn": {"Vzz_1e21_V_per_m2": 3.63, "asymmetry": 0.0, "isotope": "67Zn", "quadrupole_coupling_size_MHz": 10.7, "highest_NQR_line_MHz": 3.21}}}, "structure": {"cell": {"a": 4.433, "c": 24.007}, "sites": [["Y", "3a", 0, 0, 0], ["Sc", "3b", 0, 0, 0.5], ["Pd", "6c", 0, 0, 0.1248], ["Pd", "6c", 0, 0, 0.391], ["Zn", "6c", 0, 0, 0.2443]], "relaxed_in": "r²SCAN", "starting_structure": "a calculated one from the Alexandria database"}, "ground_state": {"method": "r²SCAN", "program": "our DFT code", "energy_above_hull_meV_per_atom": 56, "magnetic_order": "none"}, "notes_on_the_results": {"notes": ["The gradient at Pd1 and Pd2 is what is left of large parts that cancel. In our repeats of gradients over 0.3 × 10²¹ V/m² that passed our other checks, our DFT code's and VASP's sizes differed by over a quarter at 3 of 36 sites of Pd and 12 of 55 of Pt.", "At Y, Pd1, Pd2 and Zn, a coarser mesh of k-points may change the gradient by up to a quarter, or by 0.04 × 10²¹ V/m² where it is small."]}, "run_times": {"this_property": ["Our DFT code, r²SCAN single point with electric field gradients (8 atoms, 3,200 k-points): 14 s on 16 vCPUs (AMD EPYC).", "Our DFT code, r²SCAN single point with electric field gradients (8 atoms, 1,372 k-points): 16 s on 4 vCPUs (AMD EPYC).", "Together these used 4.8 vCPU-minutes."]}}